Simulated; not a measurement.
{"formula": "Ba2MnPuO6", "space_group": "Fm-3m", "property": "electric field gradients and quadrupole couplings", "method": {"name": "r²SCAN+U (U = 1.7 eV on Mn and 1 eV on Pu)", "program": "dft", "known_error": "In our tests on 74 crystals, none a known magnet or with a U, 83 quadrupole couplings lay typically 10% from the measured ones, but small ones can be far off, and in four salts with nearly degenerate d orbitals Fe's Mössbauer splittings were mostly 1.6 to 3 times too large."}, "notes": ["The gradients are for atoms at rest. Vzz is the tensor's principal value of largest size. A coupling is the size of eQVzz/h, for the isotope's tabulated quadrupole moment Q (Stone, IAEA, INDC(NDS)-0833, 2021).", "Spin–orbit coupling is left out, which can move the gradients at and beside Pu. In our tests it moved some heavy elements' by next to nothing, and Bi's in Bi₂Se₃ by over half.", "The remaining notes are on the crystal's structure and ground state.", "In our tests on oxides, the gap in r²SCAN with a U missed measured ones by 0.5 eV on average, and was about as often too wide as too narrow.", "With spin–orbit coupling a gap in r²SCAN+U is usually too narrow, so it needn't be nearer the real one than the gap without.", "r²SCAN+U can choose the wrong magnetic order, or give one to a crystal that really has none."], "caution": "Some of these results are doubtful; see the notes after them.", "values": {"sites": {"Ba": {"Vzz_1e21_V_per_m2": 0.37, "asymmetry": 0.82, "isotope": "137Ba", "quadrupole_coupling_size_MHz": 2.1, "highest_NQR_line_MHz": 1.16}, "Mn": {"Vzz_1e21_V_per_m2": -0.31, "asymmetry": 0.4, "isotope": "55Mn", "quadrupole_coupling_size_MHz": 2.44, "highest_NQR_line_MHz": 0.71}, "Pu": {"Vzz_1e21_V_per_m2": null}, "O": {"Vzz_1e21_V_per_m2": 6.77, "asymmetry": 0.01, "Vzz_axis": "along ⟨100⟩ (towards a neighbouring Mn)", "isotope": "17O", "quadrupole_coupling_size_MHz": 4.19, "highest_NQR_line_MHz": 1.26}}}, "structure": {"cell": {"a": 8.284}, "sites": [["Ba", "8c", 0.25, 0.25, 0.25], ["Mn", "4a", 0, 0, 0], ["Pu", "4b", 0.5, 0.5, 0.5], ["O", "24e", 0.234, 0, 0]], "relaxed_in": "r²SCAN+U (U = 1.7 eV on Mn and 1 eV on Pu)", "starting_structure": "a calculated one from the Materials Project"}, "ground_state": {"method": "r²SCAN+U", "program": "dft", "energy_above_hull_meV_per_atom": 25, "magnetic_order": "antiferromagnetic"}, "notes_on_the_results": {"notes": ["In 10²¹ V/m², Vzz comes out as −4.19 (asymmetry 0.03) at Pu. That isn't given as a value, since the f shell may be partly filled, and this calculation can't be relied on for which of its orbitals are filled.", "Among the atoms of O, Vzz lies along 3 different directions.", "By Löwdin's projections, O's p orbital along the axis of Vzz holds 1.53 electrons, and the two across it 1.70 each on average. These counts move charge from anions to cations, so they compare only between sites with like neighbours, and to about 0.03 electron. In our tests an imbalance of under 0.2 electron followed the gradient poorly.", "The gradients are those of the magnetic state, whose order, uneven filling of the orbitals or slight distortion can give a site a gradient or an asymmetry that the structure's symmetry forbids. Where it makes a site's atoms differ, the largest is given. Vzz runs from +5.98 to +6.77 at O. An NQR line leaves out the hyperfine field of that order, which would split it.", "Where the asymmetry is near 1, Vzz's sign and axis say little.", "The remaining notes are on the crystal's structure and ground state.", "The ground state's moments on plutonium are the spins alone, without the orbital moments that spin–orbit coupling brings. The real moments on plutonium, and their order, may be quite different, or they may vanish.", "An order of the f orbitals shifts atoms by up to 0.05 Å, which is averaged out in the structure that is given.", "The electrons with a U may settle in several states, and this is the lowest that a search found in this cell."]}, "run_times": {"this_property": ["r²SCAN+U single point with electric field gradients (20 atoms, 150 k-points, spin-polarised): 52 s on 16 vCPUs (Intel Xeon).", "r²SCAN+U single point (20 atoms, 150 k-points, spin-polarised): 93 s on 16 vCPUs (Intel Xeon).", "Together these used 39 vCPU-minutes."]}}